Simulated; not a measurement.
{"formula": "Ba2LaIrO6", "space_group": "Fm-3m", "property": "magnetocrystalline anisotropy and orbital moments", "method": {"name": "r²SCAN with spin–orbit coupling, by second variation with a local stand-in for r²SCAN's exchange–correlation kernel in the spins' response", "program": "dft", "known_error": "On 20 ferromagnetic metals in our tests, given their measured structures and orders, it had the measured easy direction for 15 and the anisotropy constant within a factor of two for 10, but another order can reverse its sign."}, "notes": ["These values belong to the calculated collinear order, which may well not be the real one, and another order would have others.", "The finest k-mesh has 216 points, with 95 empty bands and a smearing of 0.1 eV.", "By its cubic symmetry the crystal has no anisotropy of second order.", "The remaining notes are on the crystal's structure and ground state.", "Without a U, r²SCAN can turn an insulating oxide or halide with moments into a metal.", "The magnetic orders were compared without spin–orbit coupling, which is strong on Ir, and can change which is lowest.", "r²SCAN can give a metal moments that are too large, or that the real one lacks, and can choose the wrong order."], "caution": "The crystal's structure or ground state is in some doubt; see the notes after the results.", "values": {"anisotropy_constant_MJ_per_m3": null}, "structure": {"cell": {"a": 8.583}, "sites": [["Ba", "8c", 0.25, 0.25, 0.25], ["La", "4a", 0, 0, 0], ["Ir", "4b", 0.5, 0.5, 0.5], ["O", "24e", 0.2718, 0, 0]], "relaxed_in": "r²SCAN", "starting_structure": "a calculated one from the Materials Project"}, "ground_state": {"method": "r²SCAN", "program": "dft", "energy_above_hull_meV_per_atom": 0, "magnetic_order": "ferromagnetic"}, "notes_on_the_results": {"notes": ["None of the figures below is given as a value, since it is an oxide or a halide that comes out as a metal, which is often false and then spoils the anisotropy.", "Spin–orbit coupling is added to the collinear state by second variation. In r²SCAN the spin moments within atomic spheres are Ir 0.87, O 0.11 μB. The net spin moment gives μ₀M = 0.15 T.", "Orbital moments within atomic spheres, in second variation, with the spins along a, and positive where parallel to the atom's spin: Ir 0.244; O 0.017 μB.", "The remaining notes are on the crystal's structure and ground state.", "The Ir ions lie on a symmetry axis and, by a rough count from the net moment, may have their d level partly filled. Uniform strains that split it led to no clearly lower state, but no run started from a Jahn–Teller distortion that alternates from ion to ion. So r²SCAN could have missed a gap that needs such a distortion, or an order of the orbitals or charges.", "Spin–orbit coupling takes the ground state's density of states at the Fermi level from 0.33 to 0.26 per eV per atom.", "By the formula's charges, its Ir has four 5d electrons, and in an octahedron spin–orbit coupling usually leaves such an ion with no moment (J = 0). So the real crystal may well have no moments on Ir, and no order of them. In our tests K₂OsBr₆ and Ba₂YIrO₆ kept their moments even with the coupling, though both are really non-magnetic (Warzanowski et al., doi:10.1103/PhysRevB.108.125120, 2023; and Hammerath et al., arXiv:1707.06027, 2017)."]}, "run_times": {"this_property": ["r²SCAN single point with force-theorem magnetic anisotropy (10 atoms, 6×6×6 k-mesh, spin-polarised): 31 s on 4 vCPUs (AMD EPYC)."]}}